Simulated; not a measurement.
{"formula": "Y2AgZn7", "space_group": "P-4m2", "property": "electric field gradients and quadrupole couplings", "method": {"name": "r²SCAN", "program": "dft", "known_error": "In our tests on 74 crystals, 83 quadrupole couplings of various elements lay typically 10% from the measured ones, and within 25% four times in five, though small ones can be far off."}, "notes": ["The gradients are for atoms at rest. Vzz is the tensor's principal value of largest size. A coupling is the size of eQVzz/h, for the isotope's tabulated quadrupole moment Q (Stone, IAEA, INDC(NDS)-0833, 2021). A site's number counts its element's sites in the structure's order."], "caution": "Some of these results are doubtful; see the notes after them.", "structure": {"cell": {"a": 4.115, "c": 10.683}, "sites": [["Y", "2g", 0, 0.5, 0.2593], ["Ag", "1a", 0, 0, 0], ["Zn", "1b", 0.5, 0.5, 0], ["Zn", "1c", 0.5, 0.5, 0.5], ["Zn", "1d", 0, 0, 0.5], ["Zn", "2g", 0, 0.5, 0.6308], ["Zn", "2g", 0, 0.5, 0.8558]], "relaxed_in": "r²SCAN", "starting_structure": "a calculated one from the Alexandria database"}, "values": {"sites": {"Y": {"Vzz_1e21_V_per_m2": 3.52, "asymmetry": 0.1}, "Ag": {"Vzz_1e21_V_per_m2": -5.25, "asymmetry": 0.0}, "Zn1": {"Vzz_1e21_V_per_m2": -2.78, "asymmetry": 0.0, "Vzz_axis": "along c", "isotope": "67Zn", "quadrupole_coupling_size_MHz": 8.2, "highest_NQR_line_MHz": 2.46}, "Zn2": {"Vzz_1e21_V_per_m2": -2.1, "asymmetry": 0.0, "Vzz_axis": "along c", "isotope": "67Zn", "quadrupole_coupling_size_MHz": 6.19, "highest_NQR_line_MHz": 1.86}, "Zn3": {"Vzz_1e21_V_per_m2": -2.05, "asymmetry": 0.0, "Vzz_axis": "along c", "isotope": "67Zn", "quadrupole_coupling_size_MHz": 6.05, "highest_NQR_line_MHz": 1.81}, "Zn4": {"Vzz_1e21_V_per_m2": 0.73, "asymmetry": 0.23, "Vzz_axis": "along c (towards a neighbouring Zn)", "isotope": "67Zn", "quadrupole_coupling_size_MHz": 2.14, "highest_NQR_line_MHz": 0.636}, "Zn5": {"Vzz_1e21_V_per_m2": 0.96, "asymmetry": 0.73, "Vzz_axis": "at right angles to c", "isotope": "67Zn", "quadrupole_coupling_size_MHz": 2.83, "highest_NQR_line_MHz": 0.784}}}, "ground_state": {"method": "r²SCAN", "program": "dft", "energy_above_hull_meV_per_atom": 34, "magnetic_order": "none"}, "notes_on_the_results": {"notes": ["At Zn2, a coarser mesh of k-points changes the gradient by 6%.", "At Zn3, a coarser mesh of k-points changes the gradient by 8%.", "At Zn4, a coarser mesh of k-points changes the gradient by 15%.", "At Zn5, a coarser mesh of k-points changes the gradient by 13%.", "At Y and Ag, a coarser mesh of k-points may change the gradient by up to a quarter, or by 0.04 × 10²¹ V/m² where it is small."]}, "run_times": {"this_property": ["r²SCAN single point with electric field gradients (10 atoms, 2,250 k-points): 27 s on 16 vCPUs (AMD EPYC).", "r²SCAN single point with electric field gradients (10 atoms, 968 k-points): 70 s on 4 vCPUs (AMD EPYC).", "Together these used 12 vCPU-minutes."]}}